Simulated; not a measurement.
{"formula": "BaAl2Si2", "space_group": "Pnma", "property": "Seebeck coefficient against doping and temperature", "of": {"carriers": "electrons"}, "method": {"name": "Boltzmann equation at a constant relaxation time, on HSE06's bands with spin–orbit coupling, as our own script fitted them to its levels and r²SCAN's", "program": "The DFT code and BoltzTraP2 26.3.1", "known_error": "In our tests on five undoped semimetals at 300 K, it had the wrong sign in two, and missed the measured coefficients by 8 to 79 μV/K, while it gave another, Fe₂VAl, a false gap of about 1 eV. In later tests with the DFT code on ScAs and WSi₂, whose bands overlap by over 1 eV, it had the right signs, and missed their small coefficients by up to 7 μV/K. Our only test on a doped crystal whose bands overlap by over 0.1 eV in r²SCAN was Cu₃SbSe₄, which is really a semiconductor, and there it missed measured coefficients by up to 370 μV/K. Our checks add no k-points between the lines that a note describes, so a value can occasionally be off by several times what they show, above all where many bands cross near an edge, as in a supercell."}, "notes": ["Each mass is that of one parabolic band with as many electrons and the same conductivity or Seebeck coefficient. Those are of the electrons alone, and count the undoped crystal's own among them.", "The values without an axis are for grains of all orientations side by side.", "While one sign of carrier conducts, the coefficient depends on how the relaxation time changes with energy, and not on its length. The second set of values has scattering in proportion to the density of states, which in doped crystals missed measurements by more, nearly always falling short, and sometimes had the wrong sign. Among undoped semimetals it had the measured sign in CoSi, NbP, NbAs, TaAs and ScAs, but on r²SCAN's bands not in Fe₂VAl.", "The highest power factor is sought among the dopings of 10¹⁷ to 10²¹ per cm³ that give the coefficient the carriers' own sign, and leave the Fermi level within 0.5 eV of the overlap.", "Doping only moves the Fermi level in the static crystal's bands, which is crude at 10²¹ per cm³. Phonon drag and polarons are left out, and whether the crystal can be so doped or so heated isn't calculated."], "caution": "Some of these results are doubtful; see the notes after them.", "values": {"net_doping_per_cm3": [1e+18, 1e+19, 1e+20, 1e+21], "seebeck_coefficient_microvolt_per_K": {"300 K": [7, 3, -33, -15], "600 K": [-5, -8, -40, -31], "900 K": [-10, -13, -41, -47]}, "seebeck_coefficient_with_scattering_by_density_of_states_microvolt_per_K": {"300 K": [-22, -26, -35, 0], "600 K": [-34, -35, -41, -1], "900 K": [-40, -41, -48, -7]}, "seebeck_coefficient_by_axis_microvolt_per_K": {"a": {"300 K": [null, null, null, null], "600 K": [null, null, null, null], "900 K": [null, null, null, null]}, "b": {"300 K": [10, 7, -36, -17], "600 K": [-19, -23, null, -34], "900 K": [null, null, null, -51]}, "c": {"300 K": [null, null, null, null], "600 K": [null, null, null, null], "900 K": [null, null, null, null]}}, "conductivity_over_relaxation_time_1e18_per_ohm_m_s": {"300 K": [null, null, null, null], "600 K": [null, null, null, null], "900 K": [null, null, null, null]}, "conductivity_over_relaxation_time_by_axis_1e18_per_ohm_m_s": {"a": {"300 K": [null, null, null, null], "600 K": [null, null, null, null], "900 K": [null, null, null, null]}, "b": {"300 K": [23, 23, 26, 160], "600 K": [29, 29, null, 160], "900 K": [null, null, null, 150]}, "c": {"300 K": [null, null, null, null], "600 K": [null, null, null, null], "900 K": [null, null, null, null]}}, "undoped_seebeck_coefficient_microvolt_per_K": {"300 K": 7, "600 K": -4, "900 K": -10}, "undoped_seebeck_coefficient_with_scattering_by_density_of_states_microvolt_per_K": {"300 K": -22, "600 K": -34, "900 K": -40}, "undoped_seebeck_coefficient_by_axis_microvolt_per_K": {"a": {"300 K": null, "600 K": null, "900 K": null}, "b": {"300 K": 11, "600 K": -19, "900 K": null}, "c": {"300 K": null, "600 K": null, "900 K": null}}, "undoped_conductivity_over_relaxation_time_1e18_per_ohm_m_s": {"300 K": null, "600 K": null, "900 K": null}, "undoped_conductivity_over_relaxation_time_by_axis_1e18_per_ohm_m_s": {"a": {"300 K": null, "600 K": null, "900 K": null}, "b": {"300 K": 23, "600 K": 29, "900 K": null}, "c": {"300 K": null, "600 K": null, "900 K": null}}, "undoped_carriers_of_each_sign_per_cm3": {"300 K": 5.5e+19, "600 K": 8.1e+19, "900 K": 1.2e+20}, "fermi_level_above_the_conduction_band_bottom_eV": {"300 K": [0.11, 0.11, 0.17, 0.58], "600 K": [0.12, 0.12, 0.17, 0.57], "900 K": [0.13, 0.13, 0.17, 0.56]}, "conductivity_mass_in_electron_masses": {"300 K": [null, null, null, null], "600 K": [null, null, null, null], "900 K": [null, null, null, null]}, "seebeck_mass_in_electron_masses": {"300 K": [0.45, 0.45, 0.48, null], "600 K": [0.48, 0.48, 0.49, 0.51], "900 K": [0.5, 0.5, 0.51, 0.53]}, "highest_power_factor_over_relaxation_time_1e10_W_per_m_K2_s": {"300 K": null, "600 K": null, "900 K": null}, "doping_at_that_power_factor_per_cm3": {"300 K": null, "600 K": null, "900 K": null}, "seebeck_coefficient_at_that_power_factor_microvolt_per_K": {"300 K": null, "600 K": null, "900 K": null}, "overlap_of_these_bands_eV": 0.17}, "structure": {"cell": {"a": 10.156, "b": 4.234, "c": 10.898}, "sites": [["Ba", "4c", 0.2479, 0.25, 0.1751], ["Al", "4c", 0.0407, 0.25, 0.8824], ["Al", "4c", 0.1005, 0.25, 0.4528], ["Si", "4c", 0.3539, 0.25, 0.4589], ["Si", "4c", 0.477, 0.25, 0.844]], "relaxed_in": "r²SCAN", "starting_structure": "a measured one from the Crystallography Open Database"}, "ground_state": {"method": "r²SCAN", "program": "dft", "energy_above_hull_meV_per_atom": 0, "magnetic_order": "none"}, "notes_on_the_results": {"notes": ["The bands are r²SCAN's, corrected by a fit to HSE06's own levels at 65 k-points. Near the edges the fit misses a point that is left out of it by about 9 meV, on average.", "The bands have an overlap of 0.17 eV, against an overlap of 0.22 eV in r²SCAN with spin–orbit coupling. A narrow gap or an overlap can change much with the method, and these results with it. HSE06 was made self-consistent on a thin k-mesh, which can widen a narrow gap by about 0.05 eV.", "Within 0.3 eV of their bottom, the conduction bands have minima at a point near k = (0.28, 0, 0) (2 valleys). Here k is in the reciprocal axes of the conventional cell. Valleys with a barrier of under 15 meV between them count as one. Where two bands cross, the interpolation can make the crossing look like a valley.", "The sums count the calculated bands' states within 1.2 eV of the band edges, with BoltzTraP2's limit on the Fermi function's argument (fd._FD_XMAX) set to 60. For the second set, our script finds the mean squared velocity at each energy in bins of 0.005 meV, on up to eight randomly shifted k-meshes.", "BoltzTraP2 interpolated the bands from 1,319 k-points that symmetry leaves distinct, and misses further points near the edges by about 3 meV. The crystal's lattice planes lie up to 10.9 Å apart, so each k-point near a band edge was put on a line of 16 across the zone, at right angles to those planes. As a check, the sums were repeated with lines of half as many, and with a Fourier series that is smoother from one line to the next, and on a coarser mesh of the interpolated bands, each time with other random shifts. That changes the given tables of Seebeck coefficients and conductivities by 5% or less, with a coefficient's size taken as at least 86 μV/K and at most 500. Any that it changes by over 5%, or doesn't give, is null, as is an axis's coefficient wherever its conductivity is. So is any mass or power factor that rests on one, or itself changes by over 10%, or whose best doping isn't settled.", "If the real crystal has a gap, even HSE06 may leave it too narrow or closed, since the structure was relaxed without one, which can move the bonds that set it.", "The undoped crystal's own electrons and holes change the coefficient by 10 μV/K or more up to 10²⁰ per cm³ at 300 K, up to 10²⁰ at 600 K and up to 10²⁰ at 900 K, and the second set's often at heavier doping and lower temperature too. Those values, of which some even have their sign reversed, hang on the overlap, and on giving electrons and holes the same relaxation time.", "The undoped values hang on the overlap, and the coefficient above all on the assumption that electrons and holes have the same relaxation time. At 300 K the two sets disagree even in its sign, so the bands alone don't settle it."]}, "run_times": {"this_property": ["r²SCAN+SOC single point with band energies, 14 runs (20 atoms, 126 k-points): from 19 s (bands at 6 k-points) to 5.7 min (bands at 132 k-points) on 16 vCPUs, summing to 32 min.", "Gaussian-process model of a hybrid's correction to the bands, 4 runs: 3 s each on 4 vCPUs (AMD EPYC), summing to 12 s.", "HSE06+SOC single point with band energies, 3 runs (20 atoms, 8 k-points, light settings): from 3.7 min (bands at 18 k-points) to 5.3 min (bands at 23 k-points) on 16 vCPUs (AMD EPYC), summing to 13 min.", "BoltzTraP2, band interpolation and Boltzmann transport, 4 runs (20 atoms, 15 bands): from 18 s (969 irreducible k-points) to 33 s (1,319 irreducible k-points) on 4 vCPUs, summing to 1.8 min.", "BoltzTraP2, band interpolation and search for valleys (20 atoms, 15 bands, 537 irreducible k-points): 6 s on 4 vCPUs (Intel Xeon).", "Together these used 12 vCPU-hours."]}}